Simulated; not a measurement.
{"formula": "GdSi", "space_group": "Pnma", "property": "relaxed structure and ground state", "method": {"name": "PBE", "program": "VASP 6.6.1", "in_general": "The crystal is relaxed with density functional theory in VASP, a plane-wave PAW code, using PBE, a GGA functional, with spin. DFT starts from a learned potential's guess (PET-MAD or PET-OMat) where that lies near the starting structure, and from the starting structure too where the guess goes far. A few collinear magnetic orders are tried wherever a moment survives, and the relaxation keeps the starting symmetry unless such an order lowers it. All this is at 0 K, for perfectly ordered crystals, without zero-point energy, spin–orbit coupling, a Hubbard U or long-range dispersion forces. VASP gives the energies, forces and stresses, and our own optimiser moves the atoms and the cell, with the stress corrected for the finite cutoff."}, "values": {"volume_Å3_per_atom": 22.39, "density_g_per_cm3": 6.87, "formation_energy_eV_per_atom": -0.808, "band_gap_eV": 0.0, "magnetic_order": "antiferromagnetic", "net_spin_moment_μB_per_formula_unit": 0.0, "largest_atomic_spin_moment_μB": 7.04}, "structure": {"cell": {"a": 8.024, "b": 3.869, "c": 5.769}, "sites": [["Gd", "4c", 0.179, 0.25, 0.1142], ["Si", "4c", 0.0371, 0.25, 0.6262]], "relaxed_in": "PBE", "starting_structure": "a measured one from the Crystallography Open Database", "before_relaxation": {"space_group": "Pnma", "cell": {"a": 7.973, "b": 3.858, "c": 5.753}, "sites": [["Gd", "4c", 0.1791, 0.25, 0.1143], ["Si", "4c", 0.0371, 0.25, 0.6269]]}}, "measured": ["Measured at an unlisted temperature: a = 7.973 Å, b = 3.858 Å and c = 5.753 Å (Nagaki and Simon, Acta Crystallographica C, 1990; COD 9007791). The relaxed volume is 1.2% larger. In the measured cell, the relaxed fractional coordinates put every atom within 0.01 Å of its measured place."], "notes_on_the_results": {"notes": ["Relaxed GdSi: space group Pnma, 8 atoms in the primitive cell, 22.39 Å³ per atom, 6.87 g/cm³", "Neighbours: Gd has 7 Si at 2.99 to 3.19 Å and 6 Gd (4 at 3.66 and 2 at 3.70 Å). Si has 2 Si at 2.49 Å (102° apart) and 7 Gd at 2.99 to 3.19 Å.", "Formation energy: −0.808 eV per atom, from hcp Gd (space group P6_3/mmc, antiferromagnetic in PBE, unlike the real metal) and Si (space group Fd-3m).", "Magnetism: antiferromagnetic, with no net moment. Spins are opposed in half of the Gd–Gd pairs at 3.66 Å and in half at 3.70 Å. The moments within atomic spheres, whose radii are about 0.4 of each atom's shortest bond and so grow with it, are Gd ±7.04 μB.", "This is the lowest state found from 13 collinear starts. On the structure relaxed from parallel spins, rougher runs with fewer k-points give the states these energies in meV per Gd, by the share of Gd–Gd pairs that are opposed: this order (half at 3.65 Å, half at 3.72 Å, all at 4.30 Å, none at 5.76 Å and all at 5.81 Å), −8.3; half at 3.65 Å, half at 3.72 Å, none at 4.30 Å, none at 5.76 Å and none at 5.81 Å, −5.0; half at 3.65 Å, half at 3.72 Å, all at 4.30 Å, all at 5.76 Å and none at 5.81 Å, −3.1; half at 3.65 Å, half at 3.72 Å, half at 4.30 Å, none at 5.76 Å and half at 5.81 Å, −2.2; parallel, 0; all at 3.65 Å, none at 3.72 Å, all at 4.30 Å, none at 5.76 Å and all at 5.81 Å, +10.1. With each relaxed and with the full k-points, this state lies 8.6 meV per Gd below parallel spins. The list leaves out further states, from −2.1 up.", "Band gap (PBE): none, so it is a metal. The density of states at the Fermi level, averaged over about 0.1 eV, is 0.47 per eV per atom."]}, "run_times": {"this_calculation": ["VASP, PBE single point, 11 runs (8 atoms, spin-polarised): from 39 s (36 k-points, light settings) to 3.5 min (240 k-points) on 16 vCPUs (AMD EPYC), summing to 15 min.", "VASP, PBE single point, 10 runs (16 atoms, spin-polarised): from 2.9 min (72 k-points, light settings) to 6.6 min (128 k-points) on 32 vCPUs (AMD EPYC), summing to 44 min.", "The learned potential PET-OMat, finite-difference Hessian to precondition DFT's relaxation, 2 runs: 8 s (8 atoms) and 8 s (16 atoms) on 4 vCPUs (Intel Xeon).", "VASP, PBE relaxation (8 atoms, 108 k-points, spin-polarised, 4 steps): 4.2 min on 16 vCPUs (AMD EPYC).", "VASP, PBE relaxation (16 atoms, 128 k-points, spin-polarised, 3 steps): 20 min on 32 vCPUs (Intel Xeon).", "VASP, PBE single point with band energies (16 atoms, 128 k-points, bands at 127 k-points, spin-polarised): 24 min on 32 vCPUs (Intel Xeon).", "Together these used 51 vCPU-hours."]}}